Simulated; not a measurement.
{"material": "amorphous SiO₂/largely crystalline HfO₂ with an oxide layer of 50% Sn and 50% W, at 10.9×10¹⁴ cations/cm²", "family": "thinner and thicker dipole layers between amorphous silica and largely crystalline hafnia", "design": {"dopant": "W", "codopant": "Sn", "share": 50, "cations": 12}, "added_cations_1e14_per_cm2": {"Sn": 5.44, "W": 5.44}, "method": "Learned potentials made this structure. NEP89 quenched the two films, and PET-MAD relaxed them, and then, with every mass set to 25 u, melted the middle of the stack at 5000 K, held it at 3200 K for 4.5 ps, cooled it to 1400 K in 9 ps and then to 100 K, and relaxed it. r²SCAN at 500 eV (PAW, Γ point, dipole correction) then relaxed it for up to 12 steps, towards 0.12 eV/Å. Atoms tagged 0 stayed where the potentials put them, and those tagged 2 moved as one body. The undoped stacks' and crystalline oxides' values were calculated beforehand in the DFT code, with the same PAW files. A threshold shift is the vacuum step of a blank, which is the same stack with a layer of HfO₂, less this stack's. The blank's layer has as many cations as this one. What HSE06 adds to the blank is taken from a blank with eight. No cell was tested for whether bonds still join the silica to the hafnia.", "check_against_measurements": "At this dose the method failed its check. With La, Al and Y, mean shifts from the blank were 0.37 V off, where predicting no shift gives 0.29, though the three came out in the measured order. From the stack with no layer, which wasn't the check's zero, they were 0.20 V off. The measured values were interpolated or scaled from other doses, and the other elements and quantities are unchecked at this one. No measured shift was compared for Sn. No measured shift was compared for W.", "limits": "There is no silicon channel, gate metal or fixed charge, and the layer was put at the interface by hand. The potentials have no explicit long-range electrostatics. PET-MAD's energies favour large dipoles more than r²SCAN's do, so it probably exaggerates differences between layers. The slab's free faces can set its gap. The melt's height is fixed by an assumed volume for each oxide, which the added thickness mostly repeats.", "note": "This is one small glass. Its step scatters from glass to glass by 0.6 to 1.2 V, depending on the layer, so only the mean of many is a prediction. A state's shares are as the DFT code divides it among the atoms, and another division would give other shares.", "zero_of_the_shifts": "The blank only adds HfO₂ to HfO₂, which should shift nothing, yet its vacuum step lies 0.41 ± 0.05 V from that of the stack with no layer, for an unknown cause. So the zero of these shifts is unsure by about that much, and those from the blank were mostly more negative than the measured ones.", "threshold_shift_of_all_cells_V": {"mean": -0.424, "standard_error": 0.084, "cells": 115, "mean_from_the_stack_with_no_layer": -0.031}, "r2SCAN": {"vacuum_step_hafnia_less_silica_eV": -0.207, "slab_gap_eV": 1.649, "highest_filled_state_shares": {"Si": 0.0, "O": 0.97, "Hf": 0.0, "Sn": 0.02, "W": 0.0}, "lowest_empty_state_shares": {"Si": 0.03, "O": 0.37, "Hf": 0.0, "Sn": 0.0, "W": 0.59}, "threshold_shift_V": -2.354, "largest_force_left_eV_per_angstrom": 0.113, "dopants": {"Sn": {"effective_coordination_number": 4.2, "oxygen_bond_angstrom": 2.015, "share_of_its_oxygens_on_Si": 0.33, "share_of_its_oxygens_on_Hf": 0.33}, "W": {"effective_coordination_number": 4.33, "oxygen_bond_angstrom": 1.822, "share_of_its_oxygens_on_Si": 0.26, "share_of_its_oxygens_on_Hf": 0.33}}, "Si_O_Si_bridges": 41, "oxygens_on_one_Si": 14, "O_O_bonds": 1}, "structure_from_the_learned_potentials": {"cell_angstrom": [10.5, 10.5, 32.0], "elements": "Si O O O O O Si Si Si O O Si O O O O Si O Si O O Si Si O O O Si O O Si O O Si Si O Si O Si O O Si Si Si O O O O O Si O O O O O O O O O Si O O O Si O Si O Si O O O Si O Hf Hf Hf O O O O O O O O O O O O Hf Hf Hf O O Hf Hf Hf O Hf Hf O Hf Hf O O O O O Hf O O O Hf Hf O Hf O O O Hf O Hf O O O O O O O O Hf O O O O O O Hf Hf Hf O Hf O O O O O O Sn Sn O O O W O O O Sn O O O O W O O O Sn O Sn O W W O W O O O Sn O O O O O O O W O O", "tags": "111000101110100101011000000101000111100011001001010100101011011010010101222211222112211111121122212121211122111121112212211112222212212122211122111111111111111111111111111111111111111111", "positions_angstrom": [[9.412, 5.301, 11.503], [8.957, 5.44, 9.977], [4.283, 10.076, 10.047], [1.648, 9.165, 5.725], [3.771, 7.743, 5.347], [7.476, 1.032, 5.988], [9.166, 0.973, 13.786], [8.667, 5.42, 8.401], [8.123, 6.318, 15.474], [0.01, 0.915, 12.835], [6.995, 3.692, 10.368], [5.131, 8.196, 6.134], [8.766, 8.892, 12.405], [7.151, 5.95, 8.281], [3.136, 3.356, 7.29], [6.37, 3.351, 13.615], [9.757, 3.975, 6.379], [8.316, 4.628, 12.486], [4.71, 3.02, 7.262], [4.673, 3.102, 11.533], [1.9, 4.262, 9.501], [0.182, 9.459, 6.341], [2.316, 7.725, 6.043], [6.136, 0.165, 8.01], [9.752, 8.157, 6.004], [8.655, 4.036, 7.567], [6.038, 0.501, 6.45], [2.42, 0.108, 11.842], [9.465, 2.635, 5.573], [1.611, 4.025, 11.092], [4.958, 1.707, 6.324], [1.26, 6.576, 5.624], [10.224, 6.617, 6.188], [3.807, 9.826, 11.648], [1.414, 1.349, 15.831], [5.666, 2.822, 10.297], [6.153, 6.551, 19.171], [5.891, 5.716, 7.292], [1.317, 1.88, 8.592], [0.708, 3.971, 7.096], [5.792, 10.435, 9.559], [4.892, 3.784, 13.048], [0.189, 0.71, 8.75], [9.818, 6.382, 7.76], [6.833, 9.366, 10.286], [0.458, 9.828, 7.917], [9.933, 0.17, 5.625], [6.305, 1.282, 10.372], [9.016, 1.282, 6.341], [1.783, 2.461, 11.452], [6.062, 6.858, 6.118], [0.197, 0.478, 10.346], [9.345, 1.273, 7.962], [4.539, 5.926, 8.184], [3.61, 7.321, 10.029], [2.402, 7.455, 7.653], [0.128, 7.932, 14.27], [9.585, 5.311, 5.45], [1.107, 1.002, 11.653], [2.383, 5.166, 11.893], [4.741, 8.423, 7.705], [3.546, 0.354, 14.802], [9.427, 7.664, 13.243], [5.104, 2.772, 8.806], [7.897, 3.825, 13.853], [5.697, 9.625, 5.628], [1.774, 3.389, 8.161], [0.032, 4.153, 11.426], [5.662, 4.224, 6.692], [9.978, 6.668, 12.086], [3.788, 7.325, 8.46], [4.987, 5.402, 12.804], [4.357, 4.529, 26.213], [7.857, 9.782, 26.231], [6.106, 1.865, 25.116], [7.857, 0.75, 24.839], [2.672, 7.385, 22.798], [4.343, 10.204, 20.937], [6.108, 8.487, 26.601], [4.358, 3.276, 24.628], [7.86, 8.531, 24.646], [8.253, 2.471, 20.871], [4.363, 8.004, 14.589], [6.104, 5.676, 26.646], [6.103, 0.43, 26.652], [2.596, 2.151, 22.99], [2.39, 4.653, 22.311], [8.249, 2.646, 18.875], [4.318, 8.872, 22.58], [2.704, 6.259, 20.918], [6.067, 7.402, 22.99], [4.357, 0.749, 24.831], [6.144, 6.238, 21.297], [0.879, 3.372, 22.609], [4.356, 9.783, 26.228], [0.856, 0.75, 24.832], [0.856, 4.53, 26.219], [7.888, 3.574, 22.51], [4.359, 8.529, 24.645], [6.008, 0.922, 21.191], [7.855, 4.529, 26.217], [10.075, 3.618, 18.501], [2.606, 0.433, 26.649], [7.798, 10.414, 21.103], [9.482, 0.984, 19.07], [0.808, 10.088, 20.889], [2.608, 7.119, 25.126], [9.603, 3.237, 26.592], [9.551, 2.104, 23.012], [4.688, 2.069, 16.957], [4.274, 3.624, 22.425], [0.862, 8.743, 22.452], [9.61, 8.489, 26.602], [7.81, 8.953, 22.573], [6.022, 9.967, 22.798], [4.422, 5.143, 20.957], [7.857, 6.004, 24.833], [9.606, 1.868, 25.12], [2.685, 7.602, 19.413], [9.608, 7.12, 25.127], [2.608, 5.678, 26.646], [2.558, 9.956, 22.638], [9.648, 9.889, 22.749], [9.559, 7.433, 23.069], [0.789, 2.142, 21.084], [2.608, 3.238, 26.584], [0.852, 3.277, 24.635], [9.608, 0.432, 26.653], [2.607, 1.866, 25.115], [7.856, 3.277, 24.631], [0.678, 7.067, 21.076], [9.606, 5.678, 26.647], [0.858, 6.002, 24.832], [4.478, 5.111, 17.462], [0.857, 8.528, 24.645], [9.659, 0.802, 21.218], [0.856, 9.784, 26.227], [6.107, 7.12, 25.125], [6.105, 3.235, 26.586], [2.506, 0.902, 21.005], [1.866, 4.898, 19.482], [6.125, 4.661, 22.688], [4.358, 6.002, 24.828], [2.607, 8.49, 26.599], [5.673, 9.658, 18.847], [8.121, 4.716, 15.169], [3.764, 6.564, 11.846], [9.671, 0.484, 17.076], [2.014, 8.941, 15.788], [5.668, 9.917, 16.085], [6.238, 2.154, 22.827], [3.97, 9.274, 15.646], [6.298, 7.984, 12.655], [1.34, 6.645, 16.904], [10.316, 9.14, 17.397], [3.239, 2.236, 15.661], [7.864, 5.065, 20.912], [7.854, 1.422, 17.138], [8.894, 2.566, 13.994], [6.407, 1.709, 19.301], [0.522, 7.941, 16.172], [5.234, 10.314, 12.349], [9.777, 4.642, 22.506], [3.755, 3.283, 14.054], [9.394, 6.294, 21.424], [0.503, 1.989, 16.787], [8.427, 2.339, 10.85], [7.874, 7.606, 21.071], [3.938, 8.942, 19.205], [6.091, 5.579, 17.7], [2.806, 10.292, 19.11], [1.423, 3.57, 18.344], [7.78, 0.568, 12.943], [9.323, 6.881, 16.34], [3.942, 8.493, 17.411], [5.976, 0.729, 17.574], [3.416, 8.403, 12.278], [7.139, 4.158, 17.977], [4.573, 7.751, 20.87], [2.212, 2.204, 19.079], [2.27, 3.766, 16.765], [8.178, 7.021, 14.032], [9.345, 0.11, 15.11], [6.951, 9.468, 12.151], [6.691, 6.56, 16.237], [4.249, 2.207, 21.058]]}, "structure_after_r2SCAN": {"cell_angstrom": [10.5, 10.5, 32.0], "elements": "Si O O O O O Si Si Si O O Si O O O O Si O Si O O Si Si O O O Si O O Si O O Si Si O Si O Si O O Si Si Si O O O O O Si O O O O O O O O O Si O O O Si O Si O Si O O O Si O Hf Hf Hf O O O O O O O O O O O O Hf Hf Hf O O Hf Hf Hf O Hf Hf O Hf Hf O O O O O Hf O O O Hf Hf O Hf O O O Hf O Hf O O O O O O O O Hf O O O O O O Hf Hf Hf O Hf O O O O O O Sn Sn O O O W O O O Sn O O O O W O O O Sn O Sn O W W O W O O O Sn O O O O O O O W O O", "tags": "111000101110100101011000000101000111100011001001010100101011011010010101222211222112211111121122212121211122111121112212211112222212212122211122111111111111111111111111111111111111111111", "positions_angstrom": [[9.499, 5.398, 11.481], [9.001, 5.455, 9.963], [4.338, 10.097, 10.053], [1.648, 9.165, 5.725], [3.771, 7.743, 5.347], [7.476, 1.032, 5.988], [9.238, 1.094, 13.793], [8.667, 5.42, 8.401], [8.342, 6.526, 15.413], [0.071, 0.995, 12.832], [7.034, 3.733, 10.337], [5.131, 8.196, 6.134], [8.902, 9.011, 12.269], [7.151, 5.95, 8.281], [3.136, 3.356, 7.29], [6.469, 3.513, 13.626], [9.757, 3.975, 6.379], [8.383, 4.761, 12.457], [4.71, 3.02, 7.262], [4.761, 3.139, 11.545], [1.911, 4.282, 9.485], [0.182, 9.459, 6.341], [2.316, 7.725, 6.043], [6.136, 0.165, 8.01], [9.752, 8.157, 6.004], [8.655, 4.036, 7.567], [6.038, 0.501, 6.45], [2.478, 0.144, 11.836], [9.465, 2.635, 5.573], [1.654, 4.05, 11.083], [4.958, 1.707, 6.324], [1.26, 6.576, 5.624], [10.224, 6.617, 6.188], [3.876, 9.87, 11.661], [1.545, 1.582, 15.835], [5.715, 2.844, 10.282], [6.141, 6.865, 19.086], [5.891, 5.716, 7.292], [1.317, 1.88, 8.592], [0.708, 3.971, 7.096], [5.849, 10.463, 9.575], [5.0, 3.91, 13.015], [0.189, 0.71, 8.75], [9.818, 6.382, 7.76], [6.907, 9.403, 10.272], [0.458, 9.828, 7.917], [9.933, 0.17, 5.625], [6.368, 1.32, 10.36], [9.016, 1.282, 6.341], [1.823, 2.486, 11.416], [6.062, 6.858, 6.118], [0.238, 0.48, 10.347], [9.345, 1.273, 7.962], [4.539, 5.926, 8.184], [3.62, 7.351, 10.023], [2.402, 7.455, 7.653], [0.325, 8.155, 14.123], [9.585, 5.311, 5.45], [1.156, 1.026, 11.644], [2.442, 5.182, 11.881], [4.741, 8.423, 7.705], [3.737, 0.686, 14.745], [9.62, 7.823, 13.131], [5.104, 2.772, 8.806], [7.999, 3.985, 13.853], [5.697, 9.625, 5.628], [1.774, 3.389, 8.161], [0.085, 4.213, 11.433], [5.662, 4.224, 6.692], [10.124, 6.768, 11.993], [3.788, 7.325, 8.46], [5.121, 5.507, 12.65], [4.382, 4.925, 26.163], [7.882, 10.177, 26.181], [6.132, 2.26, 25.066], [7.882, 1.145, 24.789], [2.703, 7.768, 22.743], [4.336, 10.571, 20.902], [6.134, 8.883, 26.551], [4.383, 3.672, 24.578], [7.886, 8.926, 24.596], [8.382, 2.894, 20.796], [4.613, 8.34, 14.568], [6.13, 6.072, 26.596], [6.129, 0.826, 26.602], [2.629, 2.546, 22.929], [2.401, 5.036, 22.222], [8.351, 2.987, 18.814], [4.341, 9.243, 22.537], [2.732, 6.641, 20.855], [6.093, 7.788, 22.932], [4.382, 1.144, 24.781], [6.167, 6.618, 21.238], [0.896, 3.767, 22.564], [4.382, 10.179, 26.178], [0.882, 1.146, 24.782], [0.882, 4.926, 26.169], [7.922, 3.954, 22.45], [4.385, 8.924, 24.595], [6.016, 1.282, 21.147], [7.881, 4.924, 26.167], [10.154, 3.971, 18.402], [2.632, 0.829, 26.599], [7.836, 10.823, 21.087], [9.56, 1.297, 19.041], [0.859, 10.466, 20.854], [2.634, 7.514, 25.076], [9.629, 3.633, 26.542], [9.579, 2.498, 22.969], [4.77, 2.353, 16.96], [4.296, 4.01, 22.363], [0.897, 9.122, 22.414], [9.635, 8.885, 26.552], [7.836, 9.341, 22.525], [6.037, 10.352, 22.743], [4.44, 5.523, 20.903], [7.883, 6.4, 24.783], [9.632, 2.263, 25.07], [2.686, 8.038, 19.375], [9.634, 7.516, 25.077], [2.634, 6.073, 26.596], [2.584, 10.344, 22.627], [9.688, 10.269, 22.711], [9.578, 7.816, 23.011], [0.822, 2.524, 21.049], [2.634, 3.633, 26.534], [0.878, 3.672, 24.585], [9.633, 0.828, 26.603], [2.632, 2.262, 25.065], [7.882, 3.673, 24.581], [0.709, 7.444, 21.029], [9.632, 6.073, 26.597], [0.884, 6.397, 24.782], [4.615, 5.431, 17.2], [0.883, 8.923, 24.595], [9.702, 1.182, 21.199], [0.882, 10.18, 26.177], [6.133, 7.515, 25.075], [6.131, 3.631, 26.536], [2.527, 1.288, 20.996], [1.942, 5.305, 19.364], [6.149, 5.041, 22.618], [4.384, 6.398, 24.778], [2.632, 8.885, 26.549], [5.734, 10.013, 18.858], [8.286, 4.908, 15.133], [3.774, 6.614, 11.829], [9.791, 0.746, 17.09], [2.171, 9.255, 15.589], [5.841, 10.234, 16.082], [6.294, 2.534, 22.754], [4.145, 9.604, 15.6], [6.462, 8.047, 12.658], [1.585, 7.0, 16.812], [10.529, 9.416, 17.323], [3.333, 2.523, 15.666], [7.89, 5.462, 20.871], [7.975, 1.708, 17.093], [8.973, 2.701, 13.93], [6.514, 2.06, 19.267], [0.718, 8.245, 16.058], [5.316, 10.35, 12.329], [9.807, 5.039, 22.449], [3.842, 3.537, 14.038], [9.418, 6.691, 21.359], [0.623, 2.233, 16.775], [8.488, 2.459, 10.918], [7.898, 8.006, 21.01], [3.972, 9.335, 19.166], [6.194, 5.912, 17.6], [2.873, 10.702, 19.029], [1.5, 3.947, 18.266], [7.854, 0.646, 12.97], [9.57, 7.101, 16.228], [4.011, 8.873, 17.357], [6.093, 1.049, 17.566], [3.478, 8.445, 12.292], [7.22, 4.483, 17.91], [4.611, 8.131, 20.809], [2.254, 2.605, 19.062], [2.36, 4.078, 16.676], [8.394, 7.171, 13.943], [9.446, 0.284, 15.142], [7.058, 9.54, 12.14], [6.937, 6.863, 16.179], [4.296, 2.586, 21.007]]}, "run_times": ["melt and quench of 2 cells with the learned potential PET-MAD, 64 runs (186 atoms): 2,515 to 9,291 s each on 4 vCPUs (AMD EPYC, Intel Xeon).", "r²SCAN relaxation, 127 runs (186 atoms): 167 to 864 s each on 16 vCPUs (AMD EPYC, Intel Xeon).", "HSE06 single point, 4 runs (186 atoms): 613 to 890 s each on 16 vCPUs (AMD EPYC)."]}